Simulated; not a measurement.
{"formula": "Sr3Zn3Si2", "space_group": "Cmcm", "property": "electric field gradients and quadrupole couplings", "method": {"name": "r²SCAN", "program": "dft", "known_error": "In our tests on 74 crystals, 83 quadrupole couplings of various elements lay typically 10% from the measured ones, and within 25% four times in five, though small ones can be far off."}, "notes": ["The gradients are for atoms at rest. Vzz is the tensor's principal value of largest size. A coupling is the size of eQVzz/h, for the isotope's tabulated quadrupole moment Q (Stone, IAEA, INDC(NDS)-0833, 2021). A site's number counts its element's sites in the structure's order."], "caution": "Some of these results are doubtful; see the notes after them.", "values": {"sites": {"Sr1": {"Vzz_1e21_V_per_m2": 3.22, "asymmetry": 0.76, "isotope": "87Sr", "quadrupole_coupling_size_MHz": 23.7, "highest_NQR_line_MHz": 3.76}, "Sr2": {"Vzz_1e21_V_per_m2": -3.24, "asymmetry": 0.27, "isotope": "87Sr", "quadrupole_coupling_size_MHz": 23.9, "highest_NQR_line_MHz": 3.95}, "Zn1": {"Vzz_1e21_V_per_m2": 6.5, "asymmetry": 0.25, "Vzz_axis": "along a", "isotope": "67Zn", "quadrupole_coupling_size_MHz": 19.2, "highest_NQR_line_MHz": 5.68}, "Zn2": {"Vzz_1e21_V_per_m2": 9.88, "asymmetry": 0.28, "Vzz_axis": "at 87° to its shortest bond (to Si)", "isotope": "67Zn", "quadrupole_coupling_size_MHz": 29.1, "highest_NQR_line_MHz": 8.61}, "Si": {"Vzz_1e21_V_per_m2": 2.41, "asymmetry": 0.02}}}, "structure": {"cell": {"a": 4.263, "b": 11.81, "c": 16.341}, "sites": [["Sr", "4c", 0, 0.0506, 0.25], ["Sr", "8f", 0, 0.349, 0.0901], ["Zn", "4c", 0, 0.7594, 0.25], ["Zn", "8f", 0, 0.0718, 0.0582], ["Si", "8f", 0, 0.3608, 0.6148]], "relaxed_in": "r²SCAN", "starting_structure": "a calculated one from the Alexandria database"}, "ground_state": {"method": "r²SCAN", "program": "dft", "energy_above_hull_meV_per_atom": 56, "magnetic_order": "none"}, "notes_on_the_results": {"notes": ["At Sr1, Sr2 and Si, a coarser mesh of k-points may change the gradient by up to a quarter, or by 0.04 × 10²¹ V/m² where it is small."]}, "run_times": {"this_property": ["r²SCAN single point with electric field gradients, 2 runs (16 atoms): 11 s (216 k-points) and 20 s (480 k-points) on 16 vCPUs (AMD EPYC)."]}}